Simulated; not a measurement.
{"formula": "Tl2AcReO6", "space_group": "C2/m", "property": "Bader charges", "method": {"name": "r²SCAN, with Bader's analysis of the density", "program": "our DFT code", "known_error": "In our tests on over 100 crystals, our DFT code's and VASP's mean charges of an element differed by 0.01 e in the median, and by about 0.3 e at most, in perchlorates, where our DFT code's match a calculation with all the electrons."}, "notes": ["A Bader charge is not an oxidation state: in a salt it's usually smaller, and in an alloy it also counts how the atoms share the space.", "Our own script averages the atoms' charges, and gives any maximum of the density on a bond between two like atoms of a non-metal or metalloid to those atoms.", "The values leave out spin–orbit coupling.", "The remaining notes are on the crystal's structure and ground state.", "The gap in r²SCAN is typically 20 to 30% too narrow, by our tests."], "structure": {"cell": {"a": 10.445, "b": 6.037, "c": 6.27, "beta": 124.06}, "sites": [["Tl", "4i", 0.2409, 0, 0.723], ["Ac", "2a", 0, 0, 0], ["Re", "2d", 0, 0.5, 0.5], ["O", "4i", 0.2875, 0, 0.2476], ["O", "8j", 0.0294, 0.2786, 0.3191]], "relaxed_in": "r²SCAN", "starting_structure": "a calculated one from the Alexandria database"}, "values": {"mean_charges_e": {"Tl": 0.8, "Ac": 2.32, "Re": 3.12, "O": -1.17}, "mean_basin_volumes_Å3": {"Tl": 25.6, "Ac": 21.2, "Re": 8.6, "O": 13.8}}, "ground_state": {"method": "r²SCAN", "program": "our DFT code", "energy_above_hull_meV_per_atom": 53, "magnetic_order": "none"}, "run_times": {"this_property": ["Our DFT code, r²SCAN single point with Bader charges (10 atoms, 6×6×6 k-mesh): 11 s on 4 vCPUs (AMD EPYC)."]}}